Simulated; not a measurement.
{"formula": "SrNi2Sn2", "space_group": "P4/nmm", "property": "surface energy and work function", "of": {"face": "(0 0 1)", "terminations": ["Sr, with Sn at 1.27 Å beneath it as cut", "Ni, with 2 Sn at 1.32 Å beneath it as cut"]}, "method": {"name": "r²SCAN on a slab", "program": "dft", "known_error": "In our r²SCAN tests, work functions were 0.2 eV too low on average and up to 0.7 (37 faces of 16 crystals), and five elements' mean surface energies within 21% of measurement; compounds' are untested."}, "notes": ["The slab has no spin, so any moment that Ni would take up at the face is left out.", "The surface stress is rough: in our test on one face of a metal, it went from 0.8 to 1.9 N/m with the mesh and the thickness.", "The cut breaks 19.9 Sr–Ni (3.44 Å), 19.9 Sr–Sn (3.47 Å) and 5.0 Ni–Sn (2.61 Å) bonds per nm², for the two new faces together.", "The slab's two sides differ, so its energy and stress are their means, and any pair of numbers is in the order of the terminations.", "The slab is bare and stoichiometric. A learned potential (PET-OMat) chose its cut and starting positions, from which r²SCAN relaxed it, with its middle held. A reconstruction may have been missed, and no other thickness was tried.", "The values leave out spin–orbit coupling."], "structure": {"origin_choice": 2, "cell": {"a": 4.483, "c": 10.31}, "sites": [["Sr", "2c", 0.25, 0.25, 0.2426], ["Ni", "2a", 0.75, 0.25, 0], ["Ni", "2c", 0.25, 0.25, 0.6279], ["Sn", "2b", 0.75, 0.25, 0.5], ["Sn", "2c", 0.25, 0.25, 0.8807]], "relaxed_in": "r²SCAN", "starting_structure": "a calculated one from the Open Quantum Materials Database", "slab": {"atoms": 20, "thickness_A": 20.6, "surface_cell": {"a": 4.48, "b": 4.48, "gamma": 90.0}}}, "values": {"mean_surface_energy_J_per_m2": 1.08, "work_function_eV": [2.11, 4.52], "mean_tensile_surface_stress_averaged_over_directions_N_per_m": -0.1, "outer_atoms_move_out_from_slab_middle_A": [{"Sr": -0.21}, {"Ni": -0.16}]}, "ground_state": {"method": "r²SCAN", "program": "dft", "energy_above_hull_meV_per_atom": 22, "magnetic_order": "none"}, "notes_on_the_results": {"notes": ["Another cut of this face gives 1.06 J/m², as the mean of its two sides."]}, "run_times": {"this_property": ["The learned potential PET-OMat, first guess at the structure, which DFT may not use (10 atoms): 8 s on 4 vCPUs (Intel Xeon).", "The learned potential PET-OMat, screening and relaxations of candidate slabs, 4 runs (at most 112 atoms): from 31 s (1 face) to 6.7 min (13 faces) on 16 vCPUs, summing to 8.6 min.", "r²SCAN relaxation in a fixed cell, 6 runs (cell with vacuum): from 40 s (30 atoms, 36 k-points, 4 steps) to 4.3 min (60 atoms, 20 k-points, 4 steps) on 16 vCPUs (Intel Xeon), summing to 10 min.", "r²SCAN single point, 11 runs: from 12 s (10 atoms, 1,183 k-points) to 3.5 min (60 atoms, 35 k-points, cell with vacuum) on 16 vCPUs, summing to 10 min.", "Together these used 7.7 vCPU-hours.", "These runs were for 6 cuts of its faces together."]}}